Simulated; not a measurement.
{"formula": "C14H14S2", "space_group": "P2_1/c", "property": "refractive index and optical absorption", "method": {"name": "r²SCAN+rVV10 by independent particles, moved to HSE06's gap, without excitons, local fields, phonons or spin–orbit coupling", "program": "dft", "known_error": "In our tests on three crystals of molecules or rare-gas atoms the refractive index was 6 to 9% too high, partly because their relaxed cells are denser than the measured ones."}, "notes": ["Local fields, which are strong in a molecule or a molecular ion, would lower the index most along its bonds, and can halve the birefringence.", "The onsets rest on HSE06's gap, which is too narrow in such crystals, and leave out excitons, which lower a real edge and so take back much of that error, or reverse it. In our two tests, that gap lay 0.3 and 0.4 eV above the measured edge of absorption.", "Coordinates of k are in the reciprocal axes of the conventional cell.", "The remaining notes are on the crystal's structure and ground state.", "In a crystal of molecules, the gap in r²SCAN+rVV10 was typically 35 to 45% narrower than by G₀W₀ in our tests."], "structure": {"cell": {"a": 5.81, "b": 7.243, "c": 13.881, "beta": 97.09}, "sites": [["C", "4e", 0.0387, 0.0384, 0.3309], ["C", "4e", 0.0685, 0.0287, 0.233], ["C", "4e", 0.1092, 0.0567, 0.0139], ["C", "4e", 0.206, 0.5311, 0.9017], ["C", "4e", 0.2692, 0.5515, 0.7056], ["C", "4e", 0.4053, 0.6122, 0.8742], ["C", "4e", 0.4372, 0.6227, 0.777], ["H", "4e", 0.0653, 0.5852, 0.3202], ["H", "4e", 0.0716, 0.1816, 0.0532], ["H", "4e", 0.1177, 0.6014, 0.1488], ["H", "4e", 0.1866, 0.0993, 0.9496], ["H", "4e", 0.1826, 0.5241, 0.9779], ["H", "4e", 0.4067, 0.1851, 0.7441], ["H", "4e", 0.4644, 0.1682, 0.571], ["S", "4e", 0.3357, 0.5723, 0.5857]], "relaxed_in": "r²SCAN+rVV10", "starting_structure": "a measured one from the Crystallography Open Database"}, "values": {"refractive_index_at_long_wavelengths": 1.86, "electronic_permittivity": 3.47, "refractive_index_at_589_nm": 1.92, "refractive_index_at_589_nm_by_polarisation": {"along b": 1.69, "perpendicular to the bc plane": 1.9, "along c": 2.14}, "birefringence_at_long_wavelengths": 0.386, "birefringence_at_589_nm": 0.447, "abbe_number": 20, "onset_of_direct_absorption_at_1_per_μm_eV": 4.23, "onset_above_band_gap_eV": 0.0, "onset_of_direct_absorption_at_10_per_μm_eV": 4.54, "direct_absorption_at_589_nm_per_μm": 0, "efficiency_of_an_ideal_solar_cell_0.5_μm_thick_by_direct_absorption_percent": 0.0}, "ground_state": {"method": "r²SCAN+rVV10", "program": "dft", "energy_above_hull_meV_per_atom": 135, "magnetic_order": "none"}, "notes_on_the_results": {"notes": ["Every transition is moved up by 0.76 eV, which makes the least direct gap 4.23 eV, as in HSE06. That is also its band gap.", "The transition across r²SCAN+rVV10's least direct gap, at the zone-boundary point k = (0.5, 0, 0), is weak: its Kane energy 2|p|²/m is 0.93 eV, as a mean over polarisations. The first transition at that point whose mean Kane energy is 1 eV or more lies 0.49 eV higher.", "Some polarisation reaches 1 per μm at 4.23 eV, and at 4.45 eV all of them do, a spread of 0.21 eV. The first polarisation lies at 27° from c and the last along b, 90° apart.", "Up to 11 eV, the mean ε₂, smoothed by 0.1 eV, has peaks of 5.4 at 4.9 eV, 5.7 at 6.1 eV and 2.2 at 8.4 eV.", "The remaining notes are on the crystal's structure and ground state.", "Its volume ends 6% smaller than in the measured structure from which it began. The calculation leaves out thermal and zero-point expansion."]}, "run_times": {"this_property": ["HSE06 single point with band energies (60 atoms, 18 k-points, bands at 6 k-points): 98 s on 32 vCPUs (Intel Xeon).", "r²SCAN+rVV10 single point with independent-particle optics (60 atoms, 36 k-points, 18-point k-mesh for the optics, 224 bands, k·p interpolation between the k-points): 95 s on 16 vCPUs (AMD EPYC).", "r²SCAN+rVV10 single point with independent-particle optics (60 atoms, 36 k-points, 1 k-point for the optics, 84 empty bands): 26 s on 16 vCPUs (Intel Xeon).", "Together these used 85 vCPU-minutes."]}}